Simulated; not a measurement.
{"material": "amorphous Si₂₁Sb₁₇Te₆₂", "family": "selector and phase-change alloys", "design": {"base": "Te", "second": "Si", "second_percent": 21, "third": "Sb", "third_percent": 17, "fourth": null, "fourth_percent": 0}, "nominal_atomic_percent": {"Sb": 17.0, "Si": 21.0, "Te": 62.0}, "method": "One cell of this glass, which learned potentials quenched from the melt and DFT then relaxed. One cell's values scatter about the glass's. The melts were cooled under a load, which was chosen to bring six trial glasses near their measured densities. So fast a quench leaves more disorder than a real glass has, and the composition may really crystallise or unmix. VASP then calculated the cells in r²SCAN+rVV10 at one k-point, without spin. A cell counts as relaxed if no force is over 0.15 eV/Å. A learned potential proposes how the ions follow a strain or a field, and directions in which it slides are pinned. That can leave one cell's modulus a fifth too high. The moduli are Voigt's averages, an upper bound. Neighbours are counted within 0.4 Å of the sum of their covalent radii but not across four-membered rings, and their means are over the atoms. The mean bond length averages each kind of bond's median. The formation energy is from the elements' crystals and molecules, whose runs had their own cutoff and k-meshes, with no correction. The electrons' responses are plain r²SCAN's. The spectrum is of independent electrons on a finer mesh, with the empty bands raised by HSE06's shift. Tauc's line is fitted where α is 100,000 to 400,000 per cm. The index is at 1550 nm, from that spectrum alone. The index leaves out the defects' absorption, below the Tauc gap or under 0.25 eV in r²SCAN. A nearly gapless cell's index can be a fifth from the others'.", "check_against_measurements": {"summary": "Against measurements on chalcogenide films and glasses, this method's mean error, and its root-mean-square error in a change, were: density 3% low and 4% (32 cases, and 1 with no value); Young's modulus 14% low and 20% (32 cases); index 7% high and 11% (18 cases); dielectric constant κ 4% high and 24% (8 cases, and 2 with no value); Tauc gap 22% low and 29% (27 cases). Over amorphous materials of all sorts, they were 1% high and 2% for 50 bond lengths, and 1% high and 13% for 53 coordination numbers. Between like materials the Tauc gap did no better than predicting no change. There were too few cases to judge dielectric constant κ. No formation energy or thermal conductivity was compared.", "properties": {"density": {"bar": "met", "least_change_taken_as_resolved": "10%"}, "Young's modulus": {"bar": "missed, with an error in a change of 20%, against a bar of 13% and 44% for predicting no change", "least_change_taken_as_resolved": "22%"}, "refractive index": {"bar": "missed, with an error in a change of 11%, against a bar of 3.5% and 22% for predicting no change", "least_change_taken_as_resolved": "13%"}, "mean bond length": {"bar": "missed, with an error in a change of 2.7% among films, against a bar of 2% and 22% for predicting no change", "least_change_taken_as_resolved": "4%"}, "mean coordination number": {"bar": "missed, with an error in a change of 13% (15% among films), against a bar of 10% and 69% for predicting no change", "least_change_taken_as_resolved": "17%"}}, "failed": {"Tauc gap, between like materials": "an error in a change of 29%, against a bar of 9% and 24% for predicting no change"}}, "atoms_in_the_cell": {"Sb": 16, "Si": 21, "Te": 61}, "density_g_per_cm3": 4.867, "youngs_modulus_gpa": 16.407, "mean_coordination": 2.592, "mean_bond_length_angstrom": 2.65, "formation_energy_ev_per_atom": 0.012, "static_dielectric_constant": 16.888, "refractive_index": 3.368, "tauc_gap_ev": 1.106, "bulk_modulus_gpa": 13.963, "shear_modulus_gpa": 6.29, "electronic_dielectric_constant": 10.114, "hse06_gap_between_levels_at_gamma_ev": 1.028, "failures": [], "structure_from_the_learned_potential": {"cubic_cell_side_angstrom": 15.129, "positions_angstrom": {"Sb": [[10.057, 8.301, 5.171], [12.431, 12.352, 13.007], [9.245, 0.757, 3.323], [11.968, 6.206, 4.542], [5.54, 0.165, 4.933], [0.904, 7.885, 1.103], [13.312, 2.394, 10.519], [13.292, 11.049, 1.465], [4.847, 14.648, 0.057], [3.631, 4.445, 8.285], [3.118, 3.974, 12.39], [9.965, 0.372, 10.744], [1.174, 7.761, 7.452], [6.902, 3.834, 10.863], [7.953, 6.137, 2.806], [1.291, 5.169, 4.375]], "Si": [[11.792, 8.855, 11.215], [10.654, 3.829, 1.475], [2.017, 1.535, 5.947], [5.066, 10.737, 9.726], [1.622, 1.959, 15.032], [10.877, 4.994, 9.983], [0.567, 3.896, 0.68], [14.421, 15.126, 8.099], [8.786, 12.703, 5.455], [1.486, 3.217, 7.43], [10.854, 10.561, 7.939], [5.989, 13.415, 11.957], [6.58, 11.369, 12.949], [2.612, 9.971, 7.741], [11.027, 12.54, 4.779], [7.673, 5.076, 7.212], [12.741, 4.797, 1.25], [7.35, 12.313, 3.667], [1.028, 10.394, 4.296], [6.758, 9.394, 0.876], [14.74, 9.551, 12.701]], "Te": [[8.85, 9.109, 14.616], [7.44, 3.565, 14.609], [12.148, 7.161, 1.903], [2.482, 5.508, 1.026], [3.864, 0.306, 7.186], [10.212, 4.009, 3.976], [14.163, 8.939, 10.273], [6.165, 3.452, 5.964], [10.532, 10.923, 10.423], [12.096, 0.019, 12.523], [14.709, 4.544, 6.539], [12.15, 1.22, 8.195], [8.453, 10.888, 7.151], [0.63, 15.004, 0.845], [6.456, 9.409, 11.365], [14.651, 13.209, 9.533], [6.462, 3.773, 3.048], [2.759, 9.388, 2.713], [4.515, 2.304, 10.622], [2.932, 13.956, 2.018], [14.282, 3.438, 2.747], [10.976, 10.662, 3.045], [5.099, 9.54, 7.511], [15.064, 0.156, 5.616], [11.381, 8.113, 7.623], [12.202, 13.408, 0.469], [11.778, 14.787, 3.946], [3.64, 13.951, 12.728], [10.472, 3.082, 11.71], [6.203, 5.522, 13.026], [8.115, 15.016, 6.272], [12.462, 12.168, 6.825], [5.088, 10.999, 14.971], [14.844, 12.334, 3.362], [4.129, 2.291, 0.123], [2.201, 5.802, 10.316], [7.747, 15.056, 12.794], [5.759, 7.121, 1.214], [1.607, 8.229, 13.485], [3.329, 6.462, 6.122], [10.012, 4.198, 7.678], [10.199, 1.561, 0.626], [1.058, 1.983, 12.61], [2.553, 10.852, 10.118], [14.707, 8.556, 5.252], [7.203, 9.822, 3.323], [9.393, 5.49, 0.038], [13.357, 5.166, 9.827], [6.072, 13.075, 9.488], [6.557, 6.102, 9.212], [5.021, 12.581, 4.496], [13.932, 4.719, 14.178], [8.081, 13.798, 1.802], [1.823, 11.814, 6.227], [12.44, 8.943, 13.691], [2.686, 2.704, 3.833], [0.896, 1.634, 9.281], [8.886, 11.802, 13.859], [9.951, 7.028, 11.147], [0.108, 11.938, 13.243], [7.452, 7.056, 5.706]]}}, "structure_relaxed_by_dft": {"cubic_cell_side_angstrom": 15.214, "positions_angstrom": {"Sb": [[10.065, 8.192, 5.216], [12.757, 12.503, 12.899], [9.214, 0.727, 3.194], [12.04, 6.093, 4.621], [5.596, 0.242, 4.927], [0.837, 7.948, 1.223], [13.444, 2.487, 10.676], [13.385, 11.027, 1.455], [4.913, 14.916, 0.142], [3.767, 4.58, 8.398], [2.957, 4.139, 12.405], [10.163, 0.385, 10.773], [1.175, 7.883, 7.429], [6.927, 3.959, 10.946], [7.838, 5.921, 2.784], [1.263, 5.202, 4.439]], "Si": [[11.88, 8.953, 11.273], [10.68, 3.809, 1.482], [2.02, 1.567, 5.98], [5.066, 10.863, 9.779], [1.625, 2.004, 15.117], [10.996, 5.106, 10.03], [0.527, 3.896, 0.744], [14.522, 0.009, 8.18], [8.811, 12.722, 5.412], [1.636, 3.211, 7.556], [10.895, 10.666, 7.951], [6.123, 13.543, 12.044], [6.625, 11.468, 13.045], [2.606, 10.116, 7.729], [11.067, 12.581, 4.748], [7.703, 5.025, 7.455], [12.778, 4.757, 1.298], [7.396, 12.341, 3.601], [1.036, 10.502, 4.252], [6.7, 9.382, 0.89], [14.862, 9.597, 12.845]], "Te": [[8.738, 9.024, 14.633], [7.652, 3.47, 14.409], [12.205, 7.112, 1.999], [2.411, 5.558, 1.127], [3.817, 0.167, 7.111], [10.149, 4.029, 3.978], [14.276, 9.084, 10.393], [6.273, 3.046, 7.086], [10.508, 10.977, 10.457], [12.228, 0.094, 12.663], [14.902, 4.519, 6.682], [12.301, 1.308, 8.328], [8.51, 10.875, 7.101], [0.652, 15.048, 0.685], [6.333, 9.501, 11.487], [14.617, 13.223, 9.551], [6.558, 3.573, 2.875], [2.761, 9.474, 2.677], [4.472, 2.537, 10.592], [2.919, 14.097, 1.99], [14.29, 3.403, 2.8], [11.083, 10.618, 3.067], [5.085, 9.595, 7.591], [15.099, 0.22, 5.674], [11.578, 8.256, 7.54], [12.252, 13.323, 0.337], [11.797, 14.811, 3.843], [3.812, 14.236, 12.833], [10.683, 3.122, 11.734], [6.137, 5.462, 13.161], [8.185, 15.041, 6.232], [12.455, 12.34, 6.863], [5.165, 11.156, 15.117], [14.866, 12.428, 3.353], [4.084, 2.427, 0.193], [1.919, 5.834, 10.385], [7.958, 15.105, 12.832], [5.649, 7.131, 1.209], [1.504, 8.113, 13.674], [3.309, 6.572, 6.074], [10.138, 4.306, 7.756], [10.231, 1.547, 0.565], [1.029, 2.004, 12.697], [2.551, 11.133, 10.062], [14.775, 8.709, 5.25], [7.235, 9.843, 3.316], [9.391, 5.451, 0.039], [13.497, 5.305, 10.037], [6.17, 13.167, 9.561], [6.743, 6.307, 9.386], [5.076, 12.74, 4.41], [13.961, 4.656, 14.308], [8.203, 13.748, 1.697], [1.858, 11.926, 6.157], [12.5, 9.095, 13.749], [2.712, 2.774, 3.89], [0.99, 1.549, 9.352], [8.993, 11.686, 13.894], [9.959, 7.264, 10.914], [0.304, 11.951, 13.415], [7.492, 6.904, 5.779]]}}, "run_times": ["melt and quench on a learned NEP in LAMMPS, and an anneal on PET-MAD-S 1.6, 6 runs (98 to 105 atoms): 900 to 1,447 s each on 4 vCPUs (AMD EPYC).", "r²SCAN+rVV10 relaxation in VASP, 6 runs (98 to 105 atoms): 490 to 1,465 s each on 16 vCPUs (AMD EPYC, Intel Xeon).", "r²SCAN response to a field in VASP, 4 runs (98 to 105 atoms): 916 to 3,485 s each on 16 vCPUs (AMD EPYC, Intel Xeon).", "r²SCAN+rVV10 force constants in VASP, 4 runs (98 to 105 atoms): 399 to 815 s each on 16 vCPUs (AMD EPYC).", "r²SCAN+rVV10 elastic constants in VASP, 6 runs (98 to 105 atoms): 664 to 1,486 s each on 16 vCPUs (AMD EPYC, Intel Xeon).", "HSE06 levels in VASP, 4 runs (98 to 105 atoms): 164 to 279 s each on 16 vCPUs (AMD EPYC, Intel Xeon).", "r²SCAN optical spectrum in VASP, 4 runs (98 to 105 atoms): 438 to 724 s each on 16 vCPUs (AMD EPYC, Intel Xeon)."]}